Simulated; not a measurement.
{"material": "amorphous Sc₀.₆Ge₀.₄O₁.₇ on 4H-SiC", "family": "amorphous insulators on GaN and silicon carbide", "design": {"channel": "4H-SiC", "host": "Sc", "guest": "Ge", "share": 0.4, "nitrogen": 0}, "what": "one cell of amorphous Sc₀.₆Ge₀.₄O₁.₇", "formula": "Sc24Ge16O68", "method": "Quenched from the melt with the learned potential PET-MAD, which also gave the vibrations, and relaxed with its cell in r²SCAN (our DFT code). The gap with vibrations is from one snapshot, so its difference from the gap at rest is noisy. A gap is at Γ. It passes over one filled level for every 20 anions, and up to as many empty ones that are spread over fewer than ten atoms. The optical permittivity is from r²SCAN in VASP.", "check_against_measurements": {"summary": "Barriers for holes were compared with 18 photoemission values from three groups, mostly of simple oxides on GaN. A change of insulator within one group's values was 0.63 eV off, against 1.03 eV for predicting no change, but among the metal oxides alone it was hardly better than predicting no change. Barriers for electrons failed the same check (1.6 eV off, no better than no change), and oxynitrides, the interface's own dipole and the other properties are unchecked.", "properties": {"barrier for holes": {"bar": "missed, with an error in a change of 0.63 eV, where 0.5 was allowed and predicting no change gives 1.03", "least_change_taken_as_resolved": "0.65 eV"}}, "failed": {"barrier for electrons": "an error in a change of 1.63 eV, against a bar of 0.50 and 1.60 for predicting no change"}}, "known_limit": "Against 12 measured cases on GaN and SiC, ten of this method's conduction edges were within about 0.8 eV, as often high as low. MgO's was about 3 eV too low, and that of an oxide of Al and Ti 1.5 eV too high. So a change in the barrier for electrons between insulators was no better than predicting none.", "caveats": ["By our own rule, a cell is partly crystallised if its cations' strongest Bragg peak is over half a perfect crystal's. Glassy ones have 0.15 to 0.4 of it, and some lie between.", "The hybrid's gaps of these glasses can miss those of real films by about 2 eV either way. Silica's is 9.9 eV against a measured 8.9 (Afanas'ev and Stesmans, 2000), and MgO's barriers on GaN are 2.3 eV for holes and 0.1 for electrons, against a measured 1.2 and 2.8 (Supardan and colleagues, 2019)."], "quench_ps": 14.1, "partly_crystallised": false, "density_g_cm3": 3.813, "optical_permittivity_zz": 3.446, "gap_ev": {"r2scan": 3.887, "hse06": 4.982, "dielectric_dependent_pbe0": 6.117, "dielectric_dependent_pbe0_with_vibrations": 5.895}, "cations": {"Ge": {"anions_around": 4.375, "median_bond_angstrom": 1.779}, "Sc": {"anions_around": 5.833, "median_bond_angstrom": 2.108}}, "largest_force_left_ev_angstrom": 0.054, "structure_from_learned_potential": {"lattice_angstrom": [[11.347, 0.0, 0.0], [0.0, 11.347, 0.0], [0.0, 0.0, 11.347]], "sites_fractional": [["Ge", 0.0557, 0.1518, 0.8222], ["O", 0.4174, 0.4842, 0.223], ["O", 0.9691, 0.9059, 0.0235], ["Ge", 0.5783, 0.4062, 0.5006], ["Sc", 0.2123, 0.5616, 0.0854], ["O", 0.6344, 0.2878, 0.062], ["O", 0.5917, 0.5203, 0.074], ["Sc", 0.5427, 0.8732, 0.2355], ["O", 0.1128, 0.2697, 0.9035], ["O", 0.6742, 0.0785, 0.9279], ["O", 0.1252, 0.7886, 0.3805], ["O", 0.144, 0.0295, 0.8205], ["O", 0.328, 0.488, 0.7566], ["O", 0.5406, 0.3124, 0.3901], ["Sc", 0.8003, 0.0208, 0.8068], ["Ge", 0.9109, 0.098, 0.5911], ["Sc", 0.4685, 0.3785, 0.0726], ["O", 0.0644, 0.5565, 0.344], ["Ge", 0.7005, 0.6011, 0.3227], ["Sc", 0.8285, 0.8855, 0.1359], ["O", 0.4362, 0.3091, 0.9133], ["Ge", 0.3913, 0.1232, 0.6747], ["Sc", 0.3801, 0.3331, 0.3112], ["Sc", 0.2671, 0.3629, 0.8895], ["O", 0.9368, 0.8546, 0.4696], ["O", 0.7959, 0.0904, 0.476], ["O", 0.4405, 0.1371, 0.5279], ["Sc", 0.9692, 0.7849, 0.66], ["O", 0.7081, 0.8337, 0.019], ["O", 0.267, 0.6793, 0.2078], ["O", 0.0223, 0.0752, 0.4708], ["O", 0.4527, 0.2419, 0.1803], ["Sc", 0.9662, 0.6929, 0.3759], ["Ge", 0.992, 0.4886, 0.6063], ["O", 0.2818, 0.1822, 0.3175], ["Sc", 0.3789, 0.0497, 0.3838], ["O", 0.2472, 0.4001, 0.4347], ["O", 0.4716, 0.9062, 0.8835], ["O", 0.9228, 0.1153, 0.9079], ["Sc", 0.7173, 0.6598, 0.5908], ["Ge", 0.481, 0.611, 0.1465], ["O", 0.7196, 0.8882, 0.2768], ["Ge", 0.6029, 0.9414, 0.9589], ["Sc", 0.7212, 0.7099, 0.8795], ["Sc", 0.5964, 0.1421, 0.1799], ["Sc", 0.2175, 0.8843, 0.7628], ["O", 0.8876, 0.303, 0.0655], ["Ge", 0.949, 0.6244, 0.0878], ["O", 0.5349, 0.138, 0.7347], ["O", 0.1664, 0.9094, 0.1745], ["Sc", 0.4812, 0.5925, 0.7237], ["Sc", 0.5928, 0.2308, 0.8869], ["Ge", 0.9049, 0.1486, 0.0634], ["O", 0.8923, 0.435, 0.7099], ["Sc", 0.7617, 0.9171, 0.4398], ["O", 0.7147, 0.3524, 0.857], ["O", 0.6728, 0.3225, 0.5963], ["O", 0.7753, 0.1425, 0.688], ["O", 0.0297, 0.4958, 0.1137], ["O", 0.5437, 0.0446, 0.3201], ["O", 0.4768, 0.7642, 0.1035], ["O", 0.2464, 0.3784, 0.0708], ["O", 0.0472, 0.141, 0.129], ["O", 0.0051, 0.3781, 0.5007], ["O", 0.5469, 0.9927, 0.0982], ["O", 0.7727, 0.7071, 0.4158], ["O", 0.362, 0.9703, 0.6841], ["O", 0.3799, 0.8721, 0.3186], ["O", 0.8007, 0.0685, 0.1406], ["O", 0.3777, 0.5823, 0.0171], ["Sc", 0.6368, 0.1274, 0.5675], ["O", 0.9108, 0.9609, 0.6771], ["O", 0.3255, 0.7097, 0.7666], ["Sc", 0.7466, 0.4308, 0.0665], ["Sc", 0.5347, 0.879, 0.7004], ["O", 0.2955, 0.2422, 0.7035], ["O", 0.6697, 0.5237, 0.4603], ["O", 0.9058, 0.7235, 0.2018], ["O", 0.457, 0.4596, 0.578], ["O", 0.0056, 0.1908, 0.6803], ["O", 0.1268, 0.8753, 0.6089], ["O", 0.5724, 0.6709, 0.2735], ["O", 0.2039, 0.9924, 0.3917], ["O", 0.8304, 0.5976, 0.9909], ["O", 0.8131, 0.7239, 0.7248], ["O", 0.9444, 0.6264, 0.5553], ["Ge", 0.743, 0.4007, 0.7171], ["Sc", 0.2919, 0.3943, 0.6085], ["O", 0.0788, 0.3071, 0.2774], ["O", 0.6311, 0.9478, 0.5641], ["O", 0.5504, 0.678, 0.8612], ["O", 0.7766, 0.5063, 0.2324], ["Ge", 0.1001, 0.4158, 0.3823], ["O", 0.0816, 0.6976, 0.0436], ["Ge", 0.0873, 0.9251, 0.47], ["Ge", 0.201, 0.6036, 0.7787], ["Sc", 0.0736, 0.3256, 0.091], ["Ge", 0.1113, 0.8524, 0.0394], ["O", 0.5539, 0.7213, 0.6207], ["O", 0.2332, 0.8418, 0.9448], ["O", 0.6794, 0.8874, 0.81], ["O", 0.1709, 0.5243, 0.9068], ["Ge", 0.2421, 0.8129, 0.2754], ["O", 0.1388, 0.5041, 0.6581], ["O", 0.094, 0.7202, 0.7673], ["Sc", 0.3988, 0.7515, 0.9428], ["Sc", 0.1201, 0.1296, 0.2997], ["O", 0.6622, 0.5322, 0.7042]]}, "structure_after_r2scan": {"lattice_angstrom": [[11.1, 0.307, -0.139], [0.307, 11.276, -0.295], [-0.139, -0.295, 11.6]], "sites_fractional": [["Ge", 0.0438, 0.1565, 0.8284], ["O", 0.4007, 0.4834, 0.2221], ["O", 0.9617, 0.9101, 0.0212], ["Ge", 0.5892, 0.4023, 0.4958], ["Sc", 0.2137, 0.5585, 0.0791], ["O", 0.6398, 0.2927, 0.0564], ["O", 0.5846, 0.5236, 0.0983], ["Sc", 0.5412, 0.8801, 0.23], ["O", 0.1062, 0.2738, 0.9067], ["O", 0.6709, 0.0743, 0.9353], ["O", 0.1243, 0.7924, 0.3702], ["O", 0.1386, 0.0319, 0.8163], ["O", 0.3363, 0.4847, 0.7519], ["O", 0.5488, 0.3085, 0.3831], ["Sc", 0.7999, 0.0052, 0.8178], ["Ge", 0.903, 0.0897, 0.6076], ["Sc", 0.466, 0.3852, 0.0688], ["O", 0.0726, 0.5523, 0.3426], ["Ge", 0.691, 0.6032, 0.3269], ["Sc", 0.8248, 0.8913, 0.1355], ["O", 0.4421, 0.3139, 0.9065], ["Ge", 0.3792, 0.1263, 0.6806], ["Sc", 0.3834, 0.3302, 0.3034], ["Sc", 0.2659, 0.3599, 0.8781], ["O", 0.9342, 0.852, 0.4709], ["O", 0.7865, 0.083, 0.4948], ["O", 0.4255, 0.1624, 0.5407], ["Sc", 0.9726, 0.7809, 0.652], ["O", 0.71, 0.8343, 0.0129], ["O", 0.286, 0.6847, 0.2046], ["O", 0.0196, 0.0699, 0.5026], ["O", 0.4552, 0.2466, 0.1678], ["Sc", 0.9635, 0.6908, 0.3712], ["Ge", 0.9943, 0.4842, 0.5979], ["O", 0.3013, 0.166, 0.3018], ["Sc", 0.3854, 0.049, 0.3983], ["O", 0.2539, 0.3877, 0.435], ["O", 0.4625, 0.9037, 0.8834], ["O", 0.9138, 0.119, 0.9119], ["Sc", 0.7222, 0.6581, 0.5906], ["Ge", 0.4587, 0.6199, 0.1616], ["O", 0.721, 0.8899, 0.2729], ["Ge", 0.5958, 0.9425, 0.9582], ["Sc", 0.7258, 0.7059, 0.8722], ["Sc", 0.6005, 0.1454, 0.182], ["Sc", 0.2172, 0.882, 0.7621], ["O", 0.8892, 0.3084, 0.0749], ["Ge", 0.9501, 0.6293, 0.0868], ["O", 0.5259, 0.127, 0.7419], ["O", 0.1661, 0.9167, 0.1757], ["Sc", 0.4856, 0.5915, 0.7201], ["Sc", 0.6047, 0.2336, 0.8848], ["Ge", 0.903, 0.1525, 0.0653], ["O", 0.9021, 0.4386, 0.7041], ["Sc", 0.751, 0.913, 0.439], ["O", 0.721, 0.3581, 0.8513], ["O", 0.6845, 0.318, 0.5938], ["O", 0.7569, 0.1286, 0.7091], ["O", 0.0355, 0.4988, 0.1099], ["O", 0.5432, 0.0513, 0.3208], ["O", 0.4776, 0.7667, 0.1039], ["O", 0.2515, 0.3777, 0.0576], ["O", 0.0559, 0.1367, 0.112], ["O", 0.0067, 0.3738, 0.4877], ["O", 0.5464, 0.9955, 0.0992], ["O", 0.762, 0.7131, 0.4192], ["O", 0.3522, 0.9738, 0.6749], ["O", 0.3837, 0.8764, 0.3216], ["O", 0.8032, 0.0793, 0.1469], ["O", 0.3766, 0.5824, 0.0179], ["Sc", 0.6285, 0.1275, 0.583], ["O", 0.9134, 0.9547, 0.6877], ["O", 0.3281, 0.7074, 0.7688], ["Sc", 0.7441, 0.4393, 0.0734], ["Sc", 0.5295, 0.8871, 0.697], ["O", 0.2791, 0.2475, 0.7145], ["O", 0.6739, 0.5202, 0.4569], ["O", 0.9091, 0.732, 0.2015], ["O", 0.4655, 0.4566, 0.5755], ["O", 0.9788, 0.1988, 0.6965], ["O", 0.1356, 0.8592, 0.6024], ["O", 0.554, 0.6754, 0.2884], ["O", 0.1986, 0.998, 0.3947], ["O", 0.8289, 0.5981, 0.9925], ["O", 0.82, 0.7231, 0.7229], ["O", 0.9401, 0.6214, 0.5462], ["Ge", 0.7534, 0.3993, 0.7166], ["Sc", 0.3039, 0.3851, 0.6044], ["O", 0.0954, 0.2996, 0.2666], ["O", 0.6133, 0.948, 0.5577], ["O", 0.5558, 0.6641, 0.8664], ["O", 0.787, 0.5198, 0.2373], ["Ge", 0.1048, 0.4085, 0.3772], ["O", 0.0829, 0.7015, 0.0477], ["Ge", 0.088, 0.9253, 0.4746], ["Ge", 0.2053, 0.6013, 0.7758], ["Sc", 0.0801, 0.3237, 0.0859], ["Ge", 0.1097, 0.856, 0.0382], ["O", 0.5531, 0.7228, 0.6287], ["O", 0.2294, 0.8432, 0.9451], ["O", 0.6732, 0.8822, 0.8093], ["O", 0.1725, 0.5267, 0.8989], ["Ge", 0.2445, 0.8198, 0.277], ["O", 0.1436, 0.5, 0.6517], ["O", 0.0953, 0.7226, 0.7661], ["Sc", 0.4045, 0.7466, 0.9439], ["Sc", 0.1428, 0.1143, 0.2697], ["O", 0.6712, 0.5343, 0.6987]]}, "run_times": ["r²SCAN and HSE06 on the channel's crystal in our DFT code (8 atoms): 8 s on 16 vCPUs (Intel Xeon).", "melt, quench and vibrations of the glass with PET-MAD, 6 runs (108 atoms): 960 to 2,098 s each on 4 vCPUs (AMD EPYC, Intel Xeon).", "r²SCAN relaxation of the glass in our DFT code, 6 runs (108 atoms): 182 to 1,294 s each on 16 vCPUs (Intel Xeon).", "levels of the glass in our DFT code, once with HSE06 and twice with dielectric-dependent PBE0, 6 runs (108 atoms): 480 to 925 s each on 16 vCPUs (Intel Xeon).", "melt and quench of the insulator on the channel with PET-MAD, 10 runs (288 atoms): 1,098 to 3,209 s each on 16 vCPUs (AMD EPYC).", "r²SCAN relaxation of the stack in our DFT code, 10 runs (384 atoms): 217 to 687 s each on 16 vCPUs (Intel Xeon)."]}